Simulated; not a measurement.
{"formula": "La3ONS2", "space_group": "C2/m", "property": "point defect", "of": {"defect": "O vacancy"}, "method": {"name": "DD-RSH-CAM supercell at one k-point, with the atoms held where r²SCAN left them after a search in PBEsol, and corrected for its size", "program": "VASP 6.6.1, with our DFT code for the band gap and the permittivities, and pydefect 0.10.1 for the correction", "known_error": "Seven anion vacancies' levels were 0.2 eV from measured ones on average."}, "notes": ["Charges from +2 to 0 were calculated, in a supercell of 56 atoms whose images lie 10.0 Å apart. There, at one mean-value k-point, away from Γ, VASP relaxed five defect structures with PBEsol, and then, with r²SCAN, the best at each charge that the defect held. A relaxation stops, often at its first step in the second functional, once it is predicted to gain under 4 meV more in the first or 8 meV in the second, and that gain is counted. One that runs out of steps may have up to 50 meV left. The size correction (after Kumagai and Oba) uses a static permittivity of 15.0 to 19.7 by axis.", "In our tests on nine oxides of Zn, Cd or main-group metals, DD-RSH-CAM's gap was always wider than the measured one, by 0.7 eV on average. So this gap may be too wide, and levels may lie nearer one edge or both than is given.", "The remaining notes are on the crystal's structure and ground state.", "The gap in r²SCAN is typically 20 to 30% too narrow, by our tests."], "caution": "Some of these results are doubtful; see the notes after them.", "structure": {"cell": {"a": 15.88, "b": 4.091, "c": 10.07, "beta": 97.78}, "sites": [["La", "4i", 0.0447, 0, 0.2696], ["La", "4i", 0.2014, 0, 0.6706], ["La", "4i", 0.3854, 0, 0.0481], ["O", "4i", 0.4663, 0, 0.8565], ["N", "4i", 0.1013, 0, 0.8105], ["S", "4i", 0.2108, 0, 0.1552], ["S", "4i", 0.369, 0, 0.5235]], "relaxed_in": "r²SCAN", "starting_structure": "a calculated one, made by putting other elements into a structure from the Materials Project or the Crystallography Open Database and relaxing it with the learned potential PET-OMat"}, "values": {"host_band_gap_eV": 3.42, "stable_charges": [2, 1, 0], "further_charges_may_be_stable": true, "transition_levels": [{"charges": "+2/+1", "above_valence_band_eV": 2.27, "below_conduction_band_eV": 1.15}, {"charges": "+1/0", "above_valence_band_eV": null, "below_conduction_band_eV": null}]}, "ground_state": {"method": "r²SCAN", "program": "our DFT code", "energy_above_hull_meV_per_atom": 4, "magnetic_order": "none"}, "notes_on_the_results": {"notes": ["VASP then ran DD-RSH-CAM on three of the defect's structures and on the perfect cell, with the atoms held. Those are the states that were stable in r²SCAN or might become so, and the hybrid hasn't tested any other charge. The valence-band top is the perfect cell's highest level, moved by r²SCAN's step from its k-point to the true top, and the gap of 3.4 eV is DD-RSH-CAM's by our DFT code. DD-RSH-CAM's share of exact exchange falls from 100% at short range to 18% at long range, which is the inverse of the crystal's electronic permittivity, and is half way between at 0.4 Å.", "A carrier that is widely spread in r²SCAN isn't shown to be localised in the hybrid. In so small a cell its exchange with itself and the size correction then make its level too deep, so that isn't settled.", "As the Fermi level rises through the gap, the defect's charge goes from +2 to +1, then 0. (+2/+1) lies 2.27 eV above the valence-band top and 1.15 eV below the conduction-band bottom. (+1/0) isn't settled, and came out 3.13 eV above the valence-band top and 0.28 eV below the conduction-band bottom. No negative state was found to be stable in the gap.", "Counting from the valence-band top, the study from r²SCAN's energies, in HSE06's gap of 2.9 eV, has (+2/+1) at 2.01 eV; (+1/0) not settled. That puts (+2/+1) 0.92 eV below HSE06's conduction-band bottom.", "At a charge of +2, its 4 nearest La (at first 2.40 to 2.46 Å away) move about 0.25 Å outwards. At a charge of +1, with one unpaired electron and 81% of the atoms' spin on four La, its 4 nearest La (at first 2.40 to 2.46 Å away) move about 0.15 Å outwards. At a charge of 0, its 4 nearest La (at first 2.40 to 2.46 Å away) move about 0.15 Å outwards.", "Much of the conduction-band bottom lies on La, whose 4f levels r²SCAN misplaces, so the defect's levels are less sure than usual. No run was made at a negative charge, since the search stops where PBEsol shows no level of the defect's own for more electrons, so such a state isn't ruled out."]}, "run_times": {"this_property": ["Our DFT code, r²SCAN DFPT permittivity and Born charges with their ground state (14 atoms, 60 k-points, further k-points of its own for the field's response): 32 s on 16 vCPUs (AMD EPYC).", "Our DFT code, RPA@r²SCAN dielectric matrix at one q-point with its ground state (14 atoms, 3 k-points, 1,352 empty bands, 150 eV screening cutoff): 25 s on 16 vCPUs (Intel Xeon).", "Our DFT code, DD-RSH-CAM single point (14 atoms, 36 k-points): 2.2 min on 16 vCPUs (Intel Xeon).", "Our DFT code, DD-RSH-CAM's screened stand-in single point with band energies (14 atoms, 36 k-points, bands at 3 k-points): 3.1 min on 16 vCPUs (Intel Xeon).", "Our DFT code, r²SCAN single point (14 atoms, 36 k-points): 15 s on 4 vCPUs (Intel Xeon).", "Our DFT code, HSE06 single point with band energies (14 atoms, 36 k-points, bands at 3 k-points): 3.4 min on 16 vCPUs (Intel Xeon).", "Our DFT code, r²SCAN single point with band energies (14 atoms, 60 k-points, bands at 4 k-points): 25 s on 4 vCPUs (Intel Xeon).", "Our DFT code, r²SCAN DFPT Γ-point phonons, permittivity and Born charges with their ground state (14 atoms, 60 k-points, further k-points of its own for the field's response): 52 s on 16 vCPUs (AMD EPYC).", "pydefect, finite-size charge corrections, 7 runs: 2 s each on 4 vCPUs, summing to 14 s.", "Its runs, timed or not, include those on the perfect crystal, and the semilocal search for the defect's structures."]}}